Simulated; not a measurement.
{"formula": "C13H11N", "space_group": "Pc", "property": "spin–orbit splittings at the band edges", "method": {"name": "r²SCAN with spin–orbit coupling", "program": "dft", "known_error": "In our tests on 11 semiconductors with no atom heavier than tellurium, r²SCAN's split-off energies were typically 5% under the measured ones (in Carrier and Wei, arXiv:cond-mat/0403409), while its gaps are usually too narrow, and its spin splittings have had only one test against measurement (Sakano et al., arXiv:1205.3005)."}, "notes": ["The bands, and so the gap, were made self-consistent with spin–orbit coupling, with no atom moved.", "Coordinates of k are in the reciprocal axes of the conventional cell.", "The remaining notes are on the crystal's structure and ground state.", "In a crystal of molecules, the gap in r²SCAN+rVV10 was typically 35 to 45% narrower than by G₀W₀ in our tests."], "structure": {"cell": {"a": 5.694, "b": 7.351, "c": 11.186, "beta": 94.38}, "sites": [["C", "2a", 0, 0.1306, 0], ["C", "2a", 0.0693, 0.1321, 0.8837], ["C", "2a", 0.2808, 0.2169, 0.8592], ["C", "2a", 0.3252, 0.2903, 0.0692], ["C", "2a", 0.3552, 0.2135, 0.7381], ["C", "2a", 0.4098, 0.2988, 0.9566], ["C", "2a", 0.4979, 0.203, 0.4852], ["C", "2a", 0.5549, 0.2874, 0.7026], ["C", "2a", 0.5753, 0.2056, 0.3708], ["C", "2a", 0.6312, 0.2843, 0.5816], ["C", "2a", 0.7889, 0.288, 0.3495], ["C", "2a", 0.8448, 0.3679, 0.5589], ["C", "2a", 0.9229, 0.3694, 0.4442], ["H", "2a", 0.089, 0.4339, 0.4287], ["H", "2a", 0.2365, 0.1416, 0.6736], ["H", "2a", 0.3319, 0.1376, 0.4994], ["H", "2a", 0.4234, 0.3547, 0.1448], ["H", "2a", 0.4688, 0.1416, 0.2981], ["H", "2a", 0.5741, 0.369, 0.9458], ["H", "2a", 0.673, 0.3579, 0.7682], ["H", "2a", 0.8536, 0.2856, 0.2606], ["H", "2a", 0.8374, 0.0631, 0.0194], ["H", "2a", 0.9493, 0.4333, 0.632], ["H", "2a", 0.9622, 0.0649, 0.8124], ["N", "2a", 0.1243, 0.2074, 0.0931]], "relaxed_in": "r²SCAN+rVV10", "starting_structure": "a measured one from the Crystallography Open Database"}, "values": {"r²SCAN_gap_without_the_coupling_eV": 2.46, "r²SCAN_gap_with_the_coupling_eV": 2.46, "valence_top_at": "zone-boundary point k = (0.5, 0, 0)", "conduction_bottom_at": "zone-boundary point k = (0.5, 0, 0)", "valence_spin_splitting_meV": 0, "valence_spin_splitting_coefficient_α_eV_Å": "under 0.05", "conduction_spin_splitting_meV": 0, "conduction_spin_splitting_coefficient_α_eV_Å": "under 0.05"}, "ground_state": {"method": "r²SCAN+rVV10", "program": "dft", "energy_above_hull_meV_per_atom": 182, "magnetic_order": "none"}, "notes_on_the_results": {"notes": ["Without the coupling, neither edge is a threefold level that lies clear of the other bands, so no split-off energy is given.", "Spins at the valence edge: the band's two branches lie within 1 meV of each other. Near the zone-boundary point k = (0.5, 0, 0) they have no splitting that is linear in k, or one with a coefficient under 0.05 eV Å.", "Spins at the conduction edge: the band's two branches lie within 1 meV of each other. Near the zone-boundary point k = (0.5, 0, 0) they have no splitting that is linear in k, or one with a coefficient under 0.05 eV Å.", "The remaining notes are on the crystal's structure and ground state.", "Its volume ends 5% smaller than in the measured structure from which it began. The calculation leaves out thermal and zero-point expansion."]}, "run_times": {"this_property": ["r²SCAN single point, 2 runs (50 atoms): 8 s (24 k-points) and 17 s (90 k-points) on 16 vCPUs (AMD EPYC).", "r²SCAN single point with band energies, 2 runs (50 atoms, 24 k-points): 13 s (bands at 19 k-points) and 25 s (bands at 76 k-points) on 16 vCPUs (AMD EPYC).", "r²SCAN+SOC single point with band energies (50 atoms, 24 k-points, with a search for the band edges over many further k-points): 87 s on 16 vCPUs (AMD EPYC).", "Together these used 40 vCPU-minutes."]}}